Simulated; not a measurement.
{"formula": "Fe3Pt", "space_group": "Pm-3m", "property": "orbital make-up of the electronic states", "method": {"name": "r²SCAN, with Löwdin's projections of the states", "program": "our DFT code", "known_error": "In our tests on 61 crystals, our DFT code and VASP agreed within 0.05 eV on a centre and 1 point on a share nine times in ten, but another choice of orbitals often changes a share by 10 to 60% of itself, and typically moves a centre by 0.1 eV, or by 0.3 for an early metal's d and 0.7 for a metal's p."}, "notes": ["Our DFT code projects the states on free atoms' orbitals, made orthogonal by Löwdin's method, and our own script averages over energy, so counts and shares are approximate.", "A shell's centre is the mean energy of the middle 80% of its filled states, over all its element's atoms, and its marks are the means around their 10% and 90% points. Its count includes its share of the bonds, so a formally empty shell has one too.", "Energies are from the Fermi level, and states are counted down to −12 eV. A shell may have gaps between its marks, so its centre is a mean and needn't be a level. Weight in a distant band can pull a mark far out, and the centre too.", "Densities of states are of both spins, and are converged to about 5%, except beside narrow peaks and in dips. Those at the Fermi level are averaged over about 0.1 eV, so beside a steep edge they take in its tail.", "The rest of the states lies in shells that aren't named, such as most elements' outer s, or in no orbital, as between the atoms. Most metals' empty p shells aren't projected on, so their neighbours' counts and shares take in part of that weight.", "These states are calculated without spin–orbit coupling, which would split Pt 5d.", "The remaining notes are on the crystal's structure and ground state.", "A real form can lie above another if it is made at high pressure or temperature. DFT can also misrank two forms, as r²SCAN puts rutile above anatase, and hcp Co above bcc.", "r²SCAN puts the magnetic metals Cr, Fe and Co too low in energy beside many of their compounds, so one that has been made can seem unstable, most of all where that element is among its competing phases.", "r²SCAN can give a metal moments that are too large, or that the real one lacks, and can choose the wrong order."], "caution": "The crystal's structure or ground state is in some doubt; see the notes after the results.", "structure": {"cell": {"a": 3.746}, "sites": [["Fe", "3c", 0, 0.5, 0.5], ["Pt", "1a", 0, 0, 0]], "relaxed_in": "r²SCAN", "starting_structure": "a measured one from the Crystallography Open Database"}, "values": {"filled_shells": {"Fe 3d": {"electrons_per_atom": 6.6, "centre_eV": -3.0, "lower_mark_eV": -5.2, "upper_mark_eV": -0.8}, "Pt 5d": {"electrons_per_atom": 9.1, "centre_eV": -4.03, "lower_mark_eV": -5.8, "upper_mark_eV": -1.6}}, "states_at_the_fermi_level_per_eV_per_atom": 0.93, "mean_states_per_eV_per_atom_in_ranges_from_the_fermi_level": {"−1.5 to 0 eV": 0.93, "−0.3 to 0 eV": 0.99, "0 to 0.3 eV": 0.93, "0 to 1.5 eV": 0.77}, "shares_at_the_fermi_level_percent": {"Fe 3d": 80, "Pt 5d": 7, "the rest": 13}, "states_at_the_fermi_level_per_eV_per_atom_of_its_element": {"Fe 3d": 1.0, "Pt 5d": 0.25}}, "ground_state": {"method": "r²SCAN", "program": "our DFT code", "energy_above_hull_meV_per_atom": 52, "magnetic_order": "ferromagnetic"}, "notes_on_the_results": {"notes": ["Within 1.5 eV of the Fermi level the density of states, per eV and atom and averaged over about 0.1 eV, is highest (1.37) at the lower end of that range. Within 1.5 eV of the Fermi level it is lowest (0.49) at −0.60 eV.", "The remaining notes are on the crystal's structure and ground state.", "The crystal lies 52 meV per atom above another structure of this formula, one from Alexandria in space group Pm-3n."]}, "run_times": {"this_property": ["Our DFT code, r²SCAN single point with density of states (4 atoms, 10×10×10 k-mesh, 18×18×18 k-mesh for the density of states, spin-polarised): 25 s on 4 vCPUs (AMD EPYC)."]}}